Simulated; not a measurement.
{"formula": "C9H3Co2FO6", "space_group": "C2/c", "property": "magnetic ground state among collinear orders", "method": {"name": "r²SCAN+rVV10", "program": "dft", "known_error": "On insulators without a U in our tests, it told rightly whether a magnet has a net moment or is an antiferromagnet in 124 of 135, missed measured ordered moments by 0.4 μB on average, and gave an order to 9 of 22 that really have none. Its competing phases and elements may have used one too. Put on one zero, their energies agreed within 0.13 meV per atom in nine of ten, but about one magnetic run in fifty ended in another state."}, "notes": ["The moments are spins alone, and a site's is that within a sphere whose radius is about 0.4 of its atom's shortest bond.", "A label such as O2 counts that element's sites, in the structure's order.", "Without a U, the gap in r²SCAN+rVV10 of a compound with moments on an open d shell can be several times too narrow."], "caution": "Some of these results are doubtful; see the notes after them.", "structure": {"cell": {"a": 10.492, "b": 18.817, "c": 5.024, "beta": 114.93}, "sites": [["Co", "8f", 0.1499, 0.0529, 0.1216], ["H", "4e", 0, 0.5384, 0.25], ["H", "8f", 0.1587, 0.2641, 0.1926], ["C", "4e", 0, 0.596, 0.25], ["C", "4e", 0, 0.7432, 0.25], ["C", "4e", 0, 0.8225, 0.25], ["C", "8f", 0.09, 0.2935, 1], ["C", "8f", 0.0937, 0.3673, 0.9946], ["C", "8f", 0.1968, 0.4098, 0.2409], ["O", "8f", 0.0717, 0.1471, 0.9903], ["O", "8f", 0.222, 0.3958, 0.4999], ["O", "8f", 0.2463, 0.0386, 0.8391], ["F", "4e", 0, 0.0109, 0.25]], "relaxed_in": "r²SCAN+rVV10", "starting_structure": "a measured one from the Crystallography Open Database"}, "values": {"magnetic_order": "antiferromagnetic", "kind_of_order_is_decided_in_this_method": true, "net_moment_μB_per_formula_unit": 0.0, "site_moments_μB": {"Co": [2.53, -2.53], "O2": [0.04, -0.04], "O3": [0.05, -0.05]}, "list_of_orders": [{"order": "spins opposed in none of the Co–Co pairs at 3.20 Å, all at 3.48 Å, all at 3.87 Å, all at 6.90 Å and none at 7.94 Å", "energy_meV_per_magnetic_atom": -6.5}, {"order": "spins opposed in none of the Co–Co pairs at 3.20 Å, all at 3.48 Å, all at 3.87 Å, none at 6.90 Å and half at 7.94 Å", "energy_meV_per_magnetic_atom": -6.5}, {"order": "the ground state's order (spins opposed in none of the Co–Co pairs at 3.20 Å, all at 3.48 Å, all at 3.87 Å, all at 6.90 Å and all at 7.94 Å)", "energy_meV_per_magnetic_atom": -6.5}, {"order": "spins opposed in half of the Co–Co pairs at 3.20 Å, half at 3.48 Å, all at 3.87 Å, none at 6.90 Å and none at 7.94 Å", "energy_meV_per_magnetic_atom": -6.0}, {"order": "spins opposed in all of the Co–Co pairs at 3.20 Å, all at 3.48 Å, none at 3.87 Å, none at 6.90 Å and none at 7.94 Å", "energy_meV_per_magnetic_atom": -3.9}, {"order": "parallel spins", "energy_meV_per_magnetic_atom": 0}]}, "ground_state": {"method": "r²SCAN+rVV10", "program": "dft", "energy_above_hull_meV_per_atom": 171}, "notes_on_the_results": {"notes": ["By their coarse meshes of k-points, the list's energies can be several meV off.", "Spins are parallel out to 3.20 Å, and opposed in all of the Co–Co pairs at 3.48 Å and in all at 3.73 Å. The spins form alternating (100) layers, 1.9 to 2.9 Å apart.", "This is the lowest state found from 14 collinear starts. The list's distances and energies, per Co, are from rougher runs with fewer k-points, on the structure relaxed from parallel spins. With the full k-points, and relaxed only where that promised a gain, this state lies 6.5 meV per Co below parallel spins. Relaxing this order promised next to no gain, so its structure is the one to which the parallel start relaxed. The list leaves out further states, from −3.9 up."]}}